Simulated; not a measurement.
{"series": "Loss of NH2Me from MCl5(NH2Me) as a neutral molecule, in the gas", "what_changes": "the central atom, M", "about": "These values are gathered from the members' own records, and the series may have further members that aren't given here. A pair of members is compared in the methods that have both. The methods disagree on it if two put it in opposite orders, each by more than any stated margin, and it's otherwise too close to tell if one is within that margin. Signs are counted likewise. A percentage is null where the mean size is within the margin. Agreement between methods doesn't show that they're right.", "quantities": [{"quantity": "the reaction's enthalpy at 298 K, in kJ/mol", "methods_and_checks": ["Single points, in Gaussian bases, on PBE0-D3(BJ) structures, with shared vibrational and spin–orbit terms. CCSD(T) is in a triple-zeta basis, with MP2's correction to quadruple zeta. A member may never have been made. The check that follows covers only the members that are marked as within it. On 25 measured binding enthalpies of neutral ligands (mostly CO on transition metals, and amines and ethers on group 13), ωB97M-V is off by a mean of 13 kJ/mol (12%), and misses the marks that were set beforehand."], "members": [{"member": "NbCl5(NH2Me)", "ωB97M-V": 120.9, "PBE0-D3(BJ)": 116.7, "r²SCAN-D4": 115.0, "ωB97M(2)": 124.4, "CCSD(T)": 123.6}, {"member": "TaCl5(NH2Me)", "ωB97M-V": 131.0, "PBE0-D3(BJ)": 126.0, "r²SCAN-D4": 123.6, "ωB97M(2)": 134.4, "CCSD(T)": 132.5}, {"member": "MoCl5(NH2Me)", "note": "It's within the check.", "ωB97M-V": 119.1, "PBE0-D3(BJ)": 116.7, "r²SCAN-D4": 115.1, "ωB97M(2)": 124.9, "CCSD(T)": 123.9}, {"member": "WCl5(NH2Me)", "note": "It's within the check. WCl5 has a degenerate ground state, whose spin–orbit lowering (about 13 kJ/mol to first order) is treated only roughly, and may be missed in part or wholly. Every method shares that error.", "ωB97M-V": 131.5, "PBE0-D3(BJ)": 128.7, "r²SCAN-D4": 126.1, "ωB97M(2)": 136.2, "CCSD(T)": 133.1}], "agreement": {"margin": 4.0, "all methods": {"on_each_member's_sign": {"agree": 4, "disagree": 0}, "on_each_pair's_order": {"agree": 4, "disagree": 0, "too_close_to_tell": 2}}, "PBE0-D3(BJ) against ωB97M-V": {"on_each_member's_sign": {"agree": 4, "disagree": 0}, "on_each_pair's_order": {"agree": 4, "disagree": 0, "too_close_to_tell": 2}, "mean_difference": -3.6, "mean_absolute_difference_as_percent_of_the_mean_size": 2.9, "mean_absolute_difference_in_changes_between_members_as_percent_of_their_mean_size": 19.5}, "r²SCAN-D4 against ωB97M-V": {"on_each_member's_sign": {"agree": 4, "disagree": 0}, "on_each_pair's_order": {"agree": 4, "disagree": 0, "too_close_to_tell": 2}, "mean_difference": -5.68, "mean_absolute_difference_as_percent_of_the_mean_size": 4.5, "mean_absolute_difference_in_changes_between_members_as_percent_of_their_mean_size": 22.6}, "ωB97M(2) against ωB97M-V": {"on_each_member's_sign": {"agree": 4, "disagree": 0}, "on_each_pair's_order": {"agree": 4, "disagree": 0, "too_close_to_tell": 2}, "mean_difference": 4.35, "mean_absolute_difference_as_percent_of_the_mean_size": 3.5, "mean_absolute_difference_in_changes_between_members_as_percent_of_their_mean_size": 17.8}, "CCSD(T) against ωB97M-V": {"on_each_member's_sign": {"agree": 4, "disagree": 0}, "on_each_pair's_order": {"agree": 4, "disagree": 0, "too_close_to_tell": 2}, "mean_difference": 2.65, "mean_absolute_difference_as_percent_of_the_mean_size": 2.1, "mean_absolute_difference_in_changes_between_members_as_percent_of_their_mean_size": 23.3}}}, {"quantity": "the length of the bond that breaks, in Å", "methods_and_checks": ["Relaxed in PBE0-D3(BJ), in the DFT code. On 33 measured gas-phase bond lengths, PBE0-D3(BJ) is off by a mean of 0.009 Å (0.5%), and passes the marks that were set beforehand."], "members": [{"member": "NbCl5(NH2Me)", "PBE0-D3(BJ)": 2.347}, {"member": "TaCl5(NH2Me)", "PBE0-D3(BJ)": 2.328}, {"member": "MoCl5(NH2Me)", "PBE0-D3(BJ)": 2.295}, {"member": "WCl5(NH2Me)", "PBE0-D3(BJ)": 2.267}]}]}